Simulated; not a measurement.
{"step": "SiH3OC(CF3)(CHC(CF3)(O))* → hfac* + SiH3*", "abbreviations": {"hfac": "hexafluoroacetylacetonate, C5HO2F6"}, "face": "Rh(100)", "about": "Part of a network of reactions for the thermal atomic layer deposition of Rh on itself. The slab was cut from the crystal at rev-vdW-DF2's lattice (a = 3.811 Å), and is 7.6 Å thick, with its lowest 60% of atoms held. In rev-vdW-DF2 its surface energy is 14% above that of the lowest face that was tried, (111). In rev-vdW-DF2's tests of this slab with Cl, CO and an adatom, a finer k-mesh than the energies' moved an energy of adsorption by up to 0.01 eV (0.6%), a wider cell (where the site was the same) by 0.007 eV (0.4%), and more held layers by 0.02 eV (1.1%), where the percentages are of those energies' mean size.", "method": "Plane-wave PAW DFT in our DFT code. rev-vdW-DF2 made the structures and vibrations, from starts that learned potentials proposed, and r²SCAN+rVV10, optB88-vdW and RPBE are single points on those structures. optB88-vdW is close kin to rev-vdW-DF2, so their agreement shows little, and RPBE has no dispersion, so it binds large fragments too weakly. A star marks what is adsorbed. Each fragment is alone in its cell on a clean face, where a film that grows is crowded and rough. Energies are electronic, with no zero-point energy unless they say so. The slab is Rh125, with its lowest 75 atoms held, in a cell of 1.82 nm² by 30 Å, with a dipole correction. Its k-mesh is 2×2 shifted for structures and 3×3 shifted for energies, which are extrapolated from a Gaussian smearing of 0.2 eV. Each energy had a search for lower electronic states. rev-vdW-DF2's also tested for a magnet, and the other methods have spin only where it found one. Wavenumbers are with the slab held still, so by the reduced mass the stretch of a bond to one of its atoms is too low, by up to about half where that atom is much the lighter. Reactants and products are each at their lowest found, and apart, from runs that aren't among those timed here. For a metal complex that any cycle doses, a whole silane, H2, O2, O3 and N2O, that is only among the forms in which it lands from the gas. Free molecules and solids were relaxed in rev-vdW-DF2 too, in cells and meshes of their own, and each method has one cutoff for them and the slab. Atoms count as bonded within 1.22 times the sum of their covalent radii plus 0.1 Å, and hollows of different stacking aren't told apart.", "search": "The learned potential PET-MAD began 18 scans and 40 guesses with the bonds half made, and refined the lowest. A second search began from a low pose of SiH3OC(CF3)(CHC(CF3)(O))* that DFT had relaxed, and DFT also tried pulling that apart. DFT tried 1 of the lowest paths, and a lower one may exist. Moves between sites and conformers are taken to be faster than the step. One calculator jumped between all these structures, which is the likely cause of any warning on its trajectory's energy.", "known_errors": ["Against 15 barriers of small molecules on Ru, Rh, Ir and NiAl, derived from measurements (three are those of functionals that match molecular beams, one of them RPBE), the mean absolute error was 0.41 eV (46% of the mean size) in rev-vdW-DF2, 0.50 (55%) in r²SCAN+rVV10, 0.35 (39%) in optB88-vdW and 0.16 (18%) in RPBE. On average rev-vdW-DF2 put the 7 from the gas 0.56 eV (77%) too low, the 5 splittings on the surface 0.29 eV (31%) too low and the 3 recombinations 0.28 eV (22%) too high. In rev-vdW-DF2, 29 differences between them of over 0.2 eV (0.87 on average) were 58% off, and 86% had the right sign. So rev-vdW-DF2 missed our pass mark (0.2 eV and 25%, with differences under 50% off and 85% right in sign). RPBE met it. Trends between faces are barely tested. No measured case had a halogen, a precursor or a large ligand, or was on Mo or a silicide.", "A random 162 steps were searched again on PET-MAD alone, about three times as hard and from another seed. In rev-vdW-DF2 its top was over 0.1 eV lower (about 14% of a typical barrier) in 24, and that much higher in 11. Only 10 of the lower ones were converged saddles that lead to the products, and those were at most 0.5 eV lower.", "As a test of the program alone, VASP made r²SCAN+rVV10 single points on the same structures for 1099 steps of smaller fragments without spin. Its barriers differed from our DFT code's by a mean 0.004 eV (0.6% of their mean size), and by at most 0.03."], "outcome": "In DFT a rough band between a minimum of the reactants and one of the products showed no saddle above both, so the top is the highest minimum on it.", "in_rev-vdW-DF2": {"apart": {"SiH3OC(CF3)(CHC(CF3)(O))*": "O to 1 Rh (×2); C to 1 Rh (×2); C to 2 Rh", "hfac*": "O to 1 Rh (×2); C to 1 Rh (×2); C to 2 Rh"}, "along_the_path": {"before": {"eV_against_the_top_on_the_structures_mesh": 0.0, "parting_O6–Si7_Å": 1.71, "bonded": "no bond to the slab"}, "top": {"eV_against_the_top_on_the_structures_mesh": 0.0, "parting_O6–Si7_Å": 1.71, "bonded": "no bond to the slab"}, "after": {"eV_against_the_top_on_the_structures_mesh": -4.75, "parting_O6–Si7_Å": 2.74, "bonded": "O to 1 Rh (×2); C to 1 Rh (×2); C to 2 Rh; Si to 4 Rh; H to 2 Rh (×2)"}}, "at_the_top": {"bonds_to_the_slab_Å": "none, and the nearest contact is 3.27 Å", "own_bonds_Å": {"O1–C2": 1.23, "C2–C3": 1.44, "C3–C5": 1.36, "C5–O6": 1.31, "O6–Si7": 1.71, "Si7–H8": 1.49, "Si7–H9": 1.48, "Si7–H10": 1.48, "C5–C11": 1.53, "C11–F12": 1.35, "C11–F13": 1.35, "C11–F14": 1.35, "C2–C15": 1.56, "C15–F16": 1.36, "C15–F17": 1.36, "C15–F18": 1.33}, "bader_charge_e": -0.08, "bader_charges_e": {"O1": -1.08, "C2": 0.98, "C3": -0.01, "C5": 0.69, "O6": -1.34, "Si7": 2.81, "C11": 1.77, "F12": -0.62, "F13": -0.65, "F14": -0.61, "C15": 1.75, "F16": -0.64, "F17": -0.64, "F18": -0.62}, "work_function_eV": {"clean": 5.37, "with_it": 5.19}, "largest_move_of_a_slab_atom_Å": 0.01, "wavenumbers_cm-1": "43i 5 7 11 18 27 29 31 36 71 81 98 124 202 225 235 293 297 327 330 354 414 487 503 526 541 634 668 673 694 704 713 745 791 820 898 934 952 985 1046 1064 1092 1122 1128 1153 1217 1282 1436 1578 1692 2181 2209 2233 3107", "structure_Å": "O1 0.00 0.00 6.10; C2 -0.16 -0.35 4.93; C3 -1.40 -0.76 4.32; H4 -1.41 -1.05 3.28; C5 -2.58 -0.79 5.01; O6 -2.84 -0.48 6.26; Si7 -2.10 0.06 7.70; H8 -3.31 0.07 8.57; H9 -1.58 1.44 7.58; H10 -1.15 -0.95 8.23; C11 -3.87 -1.24 4.31; F12 -4.76 -0.22 4.29; F13 -3.65 -1.63 3.03; F14 -4.42 -2.27 4.97; C15 1.08 -0.35 3.99; F16 0.94 0.64 3.06; F17 1.18 -1.52 3.32; F18 2.22 -0.14 4.65"}}, "notes": ["SiH3* has no energy, as it relaxed to SiH* + 2 H*.", "SiH3OC(CF3)(CHC(CF3)(O))* is taken as it lands from the gas, with no full bond from its Si to the slab. A form with one may be much lower, and may be the one in which it lands on another face.", "Whatever has over nine atoms other than H is in a wider cell than the rest. Each energy is taken against its own cell's clean slab.", "Past the top further bonds part, to give hfac* + SiH* + 2 H*, so the path doesn't end at the equation's products, and any backward rate follows only from detailed balance."], "doubts": ["Some of these results are doubtful; see the notes after them."], "notes_on_the_results": {"doubts": ["On PET-MAD the molecule broke as it landed in 92 of 112 tries, so it probably also has a faster way to split than this one."]}, "run_times": ["a search for a fragment's poses with the learned potential PET-MAD (143 atoms): 2,786 s on 16 vCPUs (AMD EPYC).", "a search for a step's saddles with the learned potential PET-MAD, 2 runs (143 atoms): 3,000 to 5,468 s each on 16 vCPUs (AMD EPYC, Intel Xeon).", "rev-vdW-DF2 search for a saddle and its ends in our DFT code, with the learned potential PET-MAD choosing the steps, 2 runs (143 atoms): 4,141 to 39,915 s each on 16 vCPUs (AMD EPYC, Intel Xeon).", "rev-vdW-DF2 relaxation of a slab in our DFT code (125 atoms): 209 s on 16 vCPUs (Intel Xeon).", "a run of our DFT code that needed more memory, 2 runs (125 to 143 atoms): 249 to 376 s each on 16 vCPUs (AMD EPYC).", "rev-vdW-DF2 single point on a slab in our DFT code, with a search for lower electronic states, 2 runs (125 to 143 atoms): 1,079 to 1,109 s each on 32 vCPUs (Intel Xeon).", "r²SCAN+rVV10 single point on a slab in our DFT code, with a search for lower electronic states, 2 runs (125 to 143 atoms): 832 to 852 s each on 16 vCPUs (AMD EPYC, Intel Xeon).", "optB88-vdW single point on a slab in our DFT code, with a search for lower electronic states, 2 runs (125 to 143 atoms): 173 to 723 s each on 16 vCPUs (AMD EPYC, Intel Xeon).", "RPBE single point on a slab in our DFT code, with a search for lower electronic states, 2 runs (125 to 143 atoms): 144 to 259 s each on 16 vCPUs (AMD EPYC).", "rev-vdW-DF2 single point on a slab in our DFT code, with a search for lower electronic states (125 atoms): 90 s on 16 vCPUs (AMD EPYC).", "rev-vdW-DF2 force constants of an adsorbate by finite differences in our DFT code, 3 runs (143 atoms): 3,043 to 3,961 s each on 16 vCPUs (AMD EPYC, Intel Xeon)."]}